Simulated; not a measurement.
{"formula": "BaPdF5", "space_group": "C2/c", "property": "lattice thermal conductivity", "of": {"temperature_K": 300}, "method": {"name": "harmonic phonons by finite displacements in r²SCAN", "program": "Our DFT code for the forces and phonopy 4.13 for the interpolation, with our own scripts for the force constants and sums", "known_error": "In our tests of r²SCAN, 11 of 136 crystals with a measured structure had an imaginary mode, and in 7 crystals whose lowest mode was at 20i to 73i cm⁻¹, VASP's lay within 9 cm⁻¹ of it."}, "notes": ["Wavevectors q are in the reciprocal axes of the conventional cell.", "The remaining notes are on the crystal's structure and ground state.", "r²SCAN can choose the wrong magnetic order, or give one to a crystal that really has none."], "caution": "The crystal's structure or ground state is in some doubt; see the notes after the results.", "values": {"conductivity_W_per_m_K": null}, "structure": {"cell": {"a": 8.853, "b": 5.747, "c": 8.896, "beta": 114.31}, "sites": [["Ba", "4e", 0, 0.4901, 0.25], ["Pd", "4a", 0, 0, 0], ["F", "4e", 0, 0.9824, 0.25], ["F", "8f", 0.1242, 0.2919, 0.5508], ["F", "8f", 0.1924, 0.194, 0.1148]], "relaxed_in": "r²SCAN", "starting_structure": "a calculated one from the Alexandria database"}, "ground_state": {"method": "r²SCAN", "program": "our DFT code", "energy_above_hull_meV_per_atom": 15, "magnetic_order": "antiferromagnetic"}, "notes_on_the_results": {"notes": ["No conductivity was calculated, since the Boltzmann equation needs every phonon to be real.", "There are imaginary modes at 1 of the 8 wavevectors that were calculated. The lowest calculated mode is 14i cm⁻¹ at q = (0, 1/4, 0). It has 47% of its kinetic energy on Ba, 31% on F and 22% on Pd, and moves the atoms mostly along a. So the crystal would probably distort at 0 K, unless zero-point motion prevents it. Heat can make such a structure stable, which harmonic phonons can't show.", "The remaining notes are on the crystal's structure and ground state.", "Another structure of this formula, one built by analogy with a form of HgPdF₅, in space group P-1, lies 13 meV per atom below the crystal.", "Without a U, the gap in r²SCAN of a compound with moments on an open d shell can be several times too narrow."]}, "run_times": {"this_property": ["Our DFT code, r²SCAN single point, 133 runs (spin-polarised): from 15 s (14 atoms, 144 k-points) to 3.9 min (112 atoms, 20 k-points) on 16 vCPUs (AMD EPYC), summing to 2.0 h.", "Our DFT code, PBEsol+U single point, 4 runs (14 atoms, spin-polarised): from 10 s (30 k-points, light settings) to 19 s (48 k-points) on 4 vCPUs (AMD EPYC), summing to 54 s.", "Our DFT code, PBEsol+U single point (14 atoms, 192 k-points, spin-polarised): 19 s on 16 vCPUs (AMD EPYC).", "Our DFT code, PBEsol+U search for the lowest filling of the orbitals, 2 runs (14 atoms, 15 k-points, spin-polarised, light settings): 7 to 9 s each on 4 vCPUs (AMD EPYC).", "Our DFT code, PBEsol+U relaxation (14 atoms, 48 k-points, spin-polarised, 6 steps): 14 s on 16 vCPUs (AMD EPYC).", "Our DFT code, PBEsol+U single point with band energies, 2 runs (14 atoms, 192 k-points, spin-polarised): 20 s (bands at 36 k-points) and 31 s (bands at 178 k-points) on 16 vCPUs (AMD EPYC).", "Our DFT code, PBEsol+U DFPT permittivity and Born charges with their ground state (14 atoms, 75 k-points, further k-points of its own for the field's response, spin-polarised): 1.9 min on 16 vCPUs (AMD EPYC).", "phonopy, phonon spectrum and thermal properties from given force constants (14 atoms): 6 s on 4 vCPUs (AMD EPYC).", "phonopy, phonon density of states from given force constants (14 atoms): 3 s on 4 vCPUs (AMD EPYC).", "Together these used 33 vCPU-hours."]}}